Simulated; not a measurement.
{"formula": "AcCrO4Cl", "space_group": "C2/m", "property": "Bader charges", "method": {"name": "r²SCAN, with Bader's analysis of the density", "program": "our DFT code", "known_error": "In our tests on over 100 crystals, our DFT code's and VASP's mean charges of an element differed by 0.01 e in the median, and by about 0.3 e at most, in perchlorates, where our DFT code's match a calculation with all the electrons."}, "notes": ["Sites are numbered by element in the order of the structure's list, and are given only where an element's atoms differ by 0.05 e or more.", "A Bader charge is not an oxidation state: in a salt it's usually smaller, and in an alloy it also counts how the atoms share the space.", "Our own script averages the atoms' charges, and gives any maximum of the density on a bond between two like atoms of a non-metal or metalloid to those atoms.", "The values leave out spin–orbit coupling.", "The remaining notes are on the crystal's structure and ground state.", "The gap in r²SCAN is typically 20 to 30% too narrow, by our tests."], "values": {"mean_charges_e": {"Cr": 2.22, "Ac": 2.4, "Cl": -0.75, "O": -0.97}, "charges_of_unlike_sites_e": {"O1": -0.89, "O2": -0.91, "O3": -1.03}, "mean_basin_volumes_Å3": {"Cr": 7.2, "Ac": 22.1, "Cl": 33.3, "O": 17.3}}, "structure": {"cell": {"a": 10.525, "b": 7.62, "c": 6.998, "beta": 103.6}, "sites": [["Cr", "4i", 0.1358, 0, 0.258], ["Ac", "4i", 0.2729, 0, 0.8627], ["Cl", "4i", 0.4732, 0, 0.2384], ["O", "4i", 0.02, 0, 0.7604], ["O", "4i", 0.212, 0, 0.4876], ["O", "8j", 0.179, 0.1713, 0.1395]], "relaxed_in": "r²SCAN", "starting_structure": "a calculated one from the Alexandria database"}, "ground_state": {"method": "r²SCAN", "program": "our DFT code", "energy_above_hull_meV_per_atom": 0, "magnetic_order": "none"}, "notes_on_the_results": {"notes": ["The basins leave out 3% of the cell, where the density is under 0.001 electrons per bohr³."]}, "run_times": {"this_property": ["Our DFT code, r²SCAN single point with Bader charges (14 atoms, 144 k-points): 46 s on 4 vCPUs (Intel Xeon)."]}}